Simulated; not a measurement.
{"formula": "In8As7P", "space_group": "F-43m", "property": "relaxed structure and formation energy", "method": {"name": "r²SCAN+rVV10", "program": "dft", "known_error": "On compounds with a large volume per atom in our tests, it missed measured formation enthalpies by 0.06 eV per atom and volumes by 1.7% on average. Its competing phases and elements may have used one too. Put on one zero, their energies agreed within 0.13 meV per atom in nine of ten, but about one magnetic run in fifty ended in another state."}, "notes": ["A learned potential took the relaxation's first steps, and DFT finished it. No distortion of lower symmetry was looked for, except any that an order of spins or orbitals brings, so the crystal may be unstable against one.", "The hull is built from a list of measured and predicted phases of these elements, in the same method. Most of those were relaxed by a learned potential and then loosely by DFT, which in a few left the potential's cell as it was.", "A label such as In1 counts that element's sites, in the structure's order.", "The formation energy is relative to fcc In, grey As and black P (measured enthalpies usually start from red P or else from white P, which lies higher).", "Our list of phases has no other structure of this formula, so none was compared."], "caution": "Some of these results are doubtful; see the notes after them.", "structure": {"cell": {"a": 12.114}, "sites": [["In", "16e", 0.1251, 0.1251, 0.1251], ["In", "16e", 0.6228, 0.6228, 0.6228], ["As", "4a", 0, 0, 0], ["As", "24g", 0.5004, 0.25, 0.25], ["P", "4b", 0.5, 0.5, 0.5]], "relaxed_in": "r²SCAN+rVV10", "before_relaxation": {"source": "an ordered model of a disordered alloy, made by putting other elements into a structure from the Materials Project or the Crystallography Open Database and relaxing it with the learned potential PET-OMat", "space_group": "F-43m", "cell": {"a": 12.328}, "sites": [["In", "16e", 0.1252, 0.1252, 0.1252], ["In", "16e", 0.6227, 0.6227, 0.6227], ["As", "4a", 0, 0, 0], ["As", "24g", 0.5003, 0.25, 0.25], ["P", "4b", 0.5, 0.5, 0.5]]}}, "values": {"formation_energy_eV_per_atom": -0.357, "energy_above_hull_meV_per_atom": 2, "cohesive_energy_eV_per_atom": 3.24, "band_gap_eV": 0.23, "density_g_per_cm3": 5.51, "volume_Å3_per_atom": 27.77, "magnetic_order": "none", "dimensions_of_bonding": 3, "is_polar": false, "nearest_neighbours_Å": {"In–P": 2.58, "In–As": 2.62}, "neighbours": {"In1": "4 As (3 at 2.62 and 1 at 2.63 Å) [InAs₄ tetrahedron]", "In2": "1 P at 2.58 Å and 3 As at 2.64 Å [InPAs₃ tetrahedron]", "As1": "4 In at 2.63 Å", "As2": "4 In (2 at 2.62 and 2 at 2.64 Å)", "P": "4 In at 2.58 Å"}, "lowest_mixture_of_other_formulas": [{"formula": "InAs", "space_group": "F-43m", "share_of_atoms": 0.875, "formation_energy_eV_per_atom": -0.36, "structure_is_from": "the Materials Project"}, {"formula": "InP", "space_group": "F-43m", "share_of_atoms": 0.125, "formation_energy_eV_per_atom": -0.353, "structure_is_from": "the Materials Project"}], "energy_above_that_mixture_meV_per_atom": 2}, "notes_on_the_results": {"notes": ["Through its 4 As, In1 shares corners with 12 In (In–As–In 109°). Through its 3 As and 1 P, In2 shares corners with 12 In (In–P/As–In 109 to 112°).", "No moments survive from a start with parallel spins.", "Whether the band gap is direct is left open, since the calculated cell is nearly 8 copies of a smaller one, whose bands it folds together.", "In r²SCAN+rVV10, a gap as narrow as this crystal's is often half the real one, or less."]}, "run_times": {"relaxation_and_ground_state": ["The learned potential PET-MAD, first guess at the structure, which DFT may not use (16 atoms): 10 s on 4 vCPUs (AMD EPYC).", "r²SCAN+rVV10 single point, 4 runs (16 atoms): from 9 s (3×3×3 k-mesh, light settings) to 18 s (5×5×5 k-mesh) on 4 vCPUs (AMD EPYC), summing to 60 s.", "r²SCAN+rVV10 relaxation (16 atoms, 4×4×4 k-mesh, 4 steps): 10 s on 16 vCPUs (AMD EPYC).", "r²SCAN+rVV10 single point with band energies (16 atoms, 4×4×4 k-mesh, bands at 32 k-points): 14 s on 16 vCPUs (AMD EPYC).", "r²SCAN+rVV10 single point with band energies, 2 runs (16 atoms, 4×4×4 k-mesh, bands at 2 k-points): 13 to 14 s each on 4 vCPUs (AMD EPYC).", "Together these used 13 vCPU-minutes."]}}